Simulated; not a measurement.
{"formula": "MgTiSiO5", "space_group": "Cc", "property": "elastic stiffness", "method": {"name": "r²SCAN, from the stresses under small strains with the atoms relaxed, at 0 K", "program": "dft", "known_error": "In our tests of r²SCAN on semiconductors and insulators without moments, the bulk modulus was typically 6% from the measured one (167 crystals), and the shear modulus 4%, mostly too high (57)."}, "notes": ["The remaining notes are on the crystal's structure and ground state.", "In a wide-gap oxide of Ti, V, Nb, Ta, Mo or W, the gap in r²SCAN is typically 0 to 15% below the measured edge of absorption, by our tests."], "caution": "Some of these results are doubtful; see the notes after them.", "values": {"bulk_modulus_GPa": null, "shear_modulus_GPa": null, "young_modulus_GPa": null, "poisson_ratio": null, "elastically_stable": null, "elastic_constants_GPa": null, "density_g_per_cm3": 3.37}, "structure": {"cell": {"a": 6.817, "b": 8.139, "c": 7.076, "beta": 115.12}, "sites": [["Mg", "4a", 0, 0.1771, 0], ["Ti", "4a", 0.0669, 0.5108, 0.3017], ["Si", "4a", 0.0835, 0.1583, 0.5641], ["O", "4a", 0.0647, 0.415, 0.0656], ["O", "4a", 0.1727, 0.2883, 0.4446], ["O", "4a", 0.2487, 0.0078, 0.681], ["O", "4a", 0.3795, 0.447, 0.901], ["O", "4a", 0.5221, 0.2451, 0.2336]], "relaxed_in": "r²SCAN", "starting_structure": "a calculated one from the Materials Project"}, "ground_state": {"method": "r²SCAN", "program": "dft", "energy_above_hull_meV_per_atom": 62, "magnetic_order": "none"}, "notes_on_the_results": {"notes": ["Two cells with opposite strains lie on average 0.10 meV per atom lower than they would if their stress were linear in the strain, so the stresses give no reliable elastic constants. That happens where the structure is a shallow saddle at 0 K, so that a small strain of either sign tips its atoms off their places.", "A linear fit to the stresses all the same gives, in GPa, C₁₁ = 170, C₁₂ = 84.8, C₁₃ = 64.7, C₂₂ = 303, C₂₃ = 99.1, C₃₃ = 168, C₄₄ = 72.4, C₅₅ = 90.9, C₆₆ = 79.9, C₁₅ = 40.9, C₂₅ = −7.4, C₃₅ = 11.3, C₄₆ = 6.1 (atoms relaxed under strains of about 1%, x along a and y in the plane of a and b). Hill's mean of those gives a bulk modulus of 117 GPa and a shear modulus of 70.8 GPa. These numbers may be far off, and don't count as results.", "The remaining notes are on the crystal's structure and ground state.", "The crystal's relaxation moved far from the starting structure."]}, "run_times": {"this_property": ["r²SCAN relaxation in a fixed cell for the elastic constants, 9 runs (16 atoms, 120 k-points): from 24 s (3 steps) to 64 s (9 steps) on 16 vCPUs (Intel Xeon), summing to 6.1 min."]}}